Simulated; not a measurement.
{"formula": "Zr4Al11Ge", "space_group": "Pmmm", "property": "Bader charges", "method": {"name": "r²SCAN, with Bader's analysis of the density", "program": "our DFT code", "known_error": "In our tests on over 100 crystals, our DFT code's and VASP's mean charges of an element differed by 0.01 e in the median, and by about 0.3 e at most, in perchlorates, where our DFT code's match a calculation with all the electrons."}, "notes": ["Sites are numbered by element in the order of the structure's list, and are given only where an element's atoms differ by 0.05 e or more.", "A Bader charge is not an oxidation state: in a salt it's usually smaller, and in an alloy it also counts how the atoms share the space.", "Our own script averages the atoms' charges, and gives any maximum of the density on a bond between two like atoms of a non-metal or metalloid to those atoms.", "Electrons between the atoms, as in an electride, count as an atom's unless the density has a maximum there."], "values": {"mean_charges_e": {"Zr": 0.88, "Al": -0.19, "Ge": -1.42}, "charges_of_unlike_sites_e": {"Zr1": 0.81, "Zr2": 0.94, "Al1": -0.32, "Al2": 0.23, "Al3": -0.33, "Al4": -0.21, "Al5": -0.17, "Al6": -0.21, "Al7": -0.25}, "mean_basin_volumes_Å3": {"Zr": 16.3, "Al": 17.0, "Ge": 23.0}}, "structure": {"cell": {"a": 3.976, "b": 4.016, "c": 17.219}, "sites": [["Zr", "2q", 0, 0, 0.1198], ["Zr", "2t", 0.5, 0.5, 0.3831], ["Al", "1b", 0.5, 0, 0], ["Al", "1d", 0.5, 0, 0.5], ["Al", "1e", 0, 0.5, 0], ["Al", "2q", 0, 0, 0.3664], ["Al", "2r", 0, 0.5, 0.2488], ["Al", "2s", 0.5, 0, 0.2488], ["Al", "2t", 0.5, 0.5, 0.1238], ["Ge", "1g", 0, 0.5, 0.5]], "relaxed_in": "r²SCAN", "starting_structure": "a calculated one, made by putting other elements into a structure from the Materials Project or the Crystallography Open Database and relaxing it with the learned potential PET-OMat"}, "ground_state": {"method": "r²SCAN", "program": "our DFT code", "energy_above_hull_meV_per_atom": 22, "magnetic_order": "none"}, "run_times": {"this_property": ["Our DFT code, r²SCAN single point with Bader charges (16 atoms, 324 k-points): 14 s on 16 vCPUs (AMD EPYC)."]}}